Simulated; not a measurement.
{"formula": "Nb5W4Fe", "space_group": "P4/mmm", "property": "magnetic ground state among collinear orders", "method": {"name": "r²SCAN", "program": "dft", "known_error": "On metals of V to Ni other than oxides and halides in our tests, it told rightly whether a magnet has a net moment or is an antiferromagnet in 82 of 96, made strong magnets' net moments 14% too large on average, and gave moments to 13 of 22 that have no magnetic order. Its competing phases and elements may have used any of our builds. Put on one zero, their energies agreed within 0.13 meV per atom in nine of ten, but about one magnetic run in fifty ended in another state."}, "notes": ["The moments are spins alone, and a site's is that within a sphere whose radius is about 0.4 of its atom's shortest bond.", "A label such as Nb3 counts that element's sites, in the structure's order.", "The values with spin–orbit coupling rest on a further run, with no atom moved and the spins started along c. All the others leave it out.", "r²SCAN puts the magnetic metals Cr, Fe and Co too low in energy beside many of their compounds, so one that has been made can seem unstable, most of all where that element is among its competing phases.", "Plain r²SCAN's moments in the antiferromagnetic metals that we tested were about right where the measured ones are large, but 1 to 2 μB too high where those are about 2 μB or less. Plain r²SCAN also gives moments, small or large, to many metals that have no magnetic order."], "caution": "Some of these results are doubtful; see the notes after them.", "values": {"magnetic_order": "antiferromagnetic", "kind_of_order_is_decided_in_this_method": true, "net_moment_μB_per_formula_unit": 0.0, "site_moments_μB": {"Nb3": [0.34, -0.34], "Fe": [2.1, -2.1]}, "with_spin_orbit": {"sizes_of_spin_moments_μB": {"Nb": {"from": 0.0, "to": 0.34}, "Fe": 2.1}}, "without_it_on_the_same_k_points": {"sizes_of_spin_moments_μB": {"Nb": {"from": 0.0, "to": 0.34}, "Fe": 2.1}}, "list_of_orders": [{"order": "the ground state's order (spins opposed in none of the Fe–Fe pairs at 3.21 Å and all at 15.93 Å)", "energy_meV_per_magnetic_atom": -1.2}, {"order": "spins opposed in none of the Fe–Fe pairs at 3.21 Å and half at 15.93 Å", "energy_meV_per_magnetic_atom": -0.2}, {"order": "parallel spins", "energy_meV_per_magnetic_atom": 0}, {"order": "spins opposed in 1/4 of the Fe–Fe pairs at 3.21 Å and none at 15.93 Å", "energy_meV_per_magnetic_atom": 55}, {"order": "spins opposed in all of the Fe–Fe pairs at 3.21 Å and all at 15.93 Å", "energy_meV_per_magnetic_atom": 167}]}, "structure": {"cell": {"a": 3.213, "c": 15.934}, "sites": [["Nb", "1a", 0, 0, 0], ["Nb", "2g", 0, 0, 0.2038], ["Nb", "2g", 0, 0, 0.4052], ["W", "2h", 0.5, 0.5, 0.1014], ["W", "2h", 0.5, 0.5, 0.3052], ["Fe", "1d", 0.5, 0.5, 0.5]], "relaxed_in": "r²SCAN", "starting_structure": "a guess, made by putting other elements into a known structure and scaling its cell"}, "ground_state": {"method": "r²SCAN", "program": "dft", "energy_above_hull_meV_per_atom": 47}, "notes_on_the_results": {"notes": ["By their coarse meshes of k-points, the list's energies can be several meV off.", "Spins are parallel out to 14.37 Å, and opposed in all of the Fe–Fe pairs at 15.93 Å and in none at 16.07 Å. The spins form alternating (001) layers, 15.9 Å apart.", "This is the lowest state found from 15 collinear starts. The list's distances and energies, per Fe, are from rougher runs with fewer k-points, on the structure relaxed from parallel spins. With the full k-points, and relaxed only where that promised a gain, this state lies 9.4 meV per Fe below parallel spins. Relaxing this order promised next to no gain, so its structure is the one to which the parallel start relaxed. The list leaves out further states, from +99 up."]}}